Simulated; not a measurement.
{"formula": "Ba2RhTaO6", "space_group": "Fm-3m", "property": "electric field gradients and quadrupole couplings", "method": {"name": "r²SCAN", "program": "dft", "known_error": "In our tests on 74 crystals, 83 quadrupole couplings of various elements lay typically 10% from the measured ones, and within 25% four times in five, though small ones can be far off."}, "notes": ["The gradients are for atoms at rest. Vzz is the tensor's principal value of largest size. A coupling is the size of eQVzz/h, for the isotope's tabulated quadrupole moment Q (Stone, IAEA, INDC(NDS)-0833, 2021).", "Spin–orbit coupling is left out, which can move the gradients at and beside Ta. In our tests it moved some heavy elements' by next to nothing, and Bi's in Bi₂Se₃ by over half.", "The remaining notes are on the crystal's structure and ground state.", "In our tests on compounds of Rh, Ir, Pd, Pt or Au with oxygen or a halogen, the gap in r²SCAN was typically 30 to 50% narrower than HSE06's, which may itself be too wide."], "caution": "The crystal's structure or ground state is in some doubt; see the notes after the results.", "values": {"sites": {"Ba": {"Vzz_1e21_V_per_m2": 0.0}, "Rh": {"Vzz_1e21_V_per_m2": 0.0}, "Ta": {"Vzz_1e21_V_per_m2": 0.0}, "O": {"Vzz_1e21_V_per_m2": 8.36, "asymmetry": 0.0, "Vzz_axis": "along ⟨100⟩ (along its bonds to Rh and Ta)", "isotope": "17O", "quadrupole_coupling_size_MHz": 5.18, "highest_NQR_line_MHz": 1.55}}}, "structure": {"cell": {"a": 8.101}, "sites": [["Ba", "8c", 0.25, 0.25, 0.25], ["Rh", "4a", 0, 0, 0], ["Ta", "4b", 0.5, 0.5, 0.5], ["O", "24e", 0.2546, 0, 0]], "relaxed_in": "r²SCAN", "starting_structure": "a calculated one from the Alexandria database"}, "ground_state": {"method": "r²SCAN", "program": "dft", "energy_above_hull_meV_per_atom": 17, "magnetic_order": "none"}, "notes_on_the_results": {"notes": ["Among the atoms of O, Vzz lies along 3 different directions.", "By Löwdin's projections, O's p orbital along the axis of Vzz holds 1.52 electrons, and the two across it 1.71 each on average. These counts move charge from anions to cations, so they compare only between sites with like neighbours, and to about 0.03 electron. In our tests an imbalance of under 0.2 electron followed the gradient poorly.", "The remaining notes are on the crystal's structure and ground state.", "The crystal lies 17 meV per atom above another structure of this formula, one built by analogy with a form of Ba₂CrTaO₆, in space group P6_3/mmc."]}, "run_times": {"this_property": ["r²SCAN single point with electric field gradients (10 atoms, 7×7×7 k-mesh): 6 s on 4 vCPUs (AMD EPYC).", "r²SCAN single point (10 atoms, 7×7×7 k-mesh): 6 s on 4 vCPUs (AMD EPYC).", "Together these used 48 vCPU-seconds."]}}